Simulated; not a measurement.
{"series": "Ions by the loss of H from BHₙ, in the gas", "what_changes": "the number of H ligands, n", "about": "These values are gathered from the members' own records, and the series may have further members that aren't given here. A pair of members is compared in the methods that have both. The methods disagree on it if two put it in opposite orders, each by more than any stated margin, and it's otherwise too close to tell if one is within that margin. Signs are counted likewise. A percentage is null where the mean size is within the margin. Agreement between methods doesn't show that they're right.", "quantities": [{"quantity": "the threshold at 0 K of dissociative attachment, with the electron on what is lost, in eV", "methods_and_checks": ["A threshold is the least energy that an electron has to bring for the parts at rest, with no barrier or resonance calculated, and a negative one means that the step gives out energy. Single points in PySCF, in a triple-zeta basis with diffuse functions (quadruple zeta for CCSD(T)), on ωB97X-D3(BJ) structures, with a shared spin–orbit shift and, unless the value is vertical, zero-point energy. A member may never have been made. Each ion has the lowest form that any start reached. Other isomers weren't searched for, and may lie lower. Thresholds of attachment aren't checked against measurements."], "members": [{"member": "e⁻ + BH → B + H⁻", "ωB97M-V": 2.78, "PBE0-D3(BJ)": 2.76, "r²SCAN-D4": 2.61, "B2GP-PLYP-D3(BJ)": 2.89, "CCSD(T)": 2.78}, {"member": "e⁻ + BH2 → BH + H⁻", "ωB97M-V": 2.7, "PBE0-D3(BJ)": 3.14, "r²SCAN-D4": 3.25, "B2GP-PLYP-D3(BJ)": 3.1, "CCSD(T)": 2.67}, {"member": "e⁻ + BH3 → BH2 + H⁻", "ωB97M-V": 3.76, "PBE0-D3(BJ)": 3.73, "r²SCAN-D4": 3.6, "B2GP-PLYP-D3(BJ)": 3.9, "CCSD(T)": 3.75}], "agreement": {"margin": 0.05, "all methods": {"on_each_member's_sign": {"agree": 3, "disagree": 0}, "on_each_pair's_order": {"agree": 2, "disagree": 1}}, "PBE0-D3(BJ) against ωB97M-V": {"on_each_member's_sign": {"agree": 3, "disagree": 0}, "on_each_pair's_order": {"agree": 2, "disagree": 1}, "mean_difference": 0.13, "mean_absolute_difference_as_percent_of_the_mean_size": 5.3, "mean_absolute_difference_in_changes_between_members_as_percent_of_their_mean_size": 44.3}, "r²SCAN-D4 against ωB97M-V": {"on_each_member's_sign": {"agree": 3, "disagree": 0}, "on_each_pair's_order": {"agree": 2, "disagree": 1}, "mean_difference": 0.0733, "mean_absolute_difference_as_percent_of_the_mean_size": 9.5, "mean_absolute_difference_in_changes_between_members_as_percent_of_their_mean_size": 67.9}, "B2GP-PLYP-D3(BJ) against ωB97M-V": {"on_each_member's_sign": {"agree": 3, "disagree": 0}, "on_each_pair's_order": {"agree": 2, "disagree": 1}, "mean_difference": 0.217, "mean_absolute_difference_as_percent_of_the_mean_size": 7.0, "mean_absolute_difference_in_changes_between_members_as_percent_of_their_mean_size": 27.4}, "CCSD(T) against ωB97M-V": {"on_each_member's_sign": {"agree": 3, "disagree": 0}, "on_each_pair's_order": {"agree": 3, "disagree": 0}, "mean_difference": -0.0133, "mean_absolute_difference_as_percent_of_the_mean_size": 0.4, "mean_absolute_difference_in_changes_between_members_as_percent_of_their_mean_size": 2.8}}}, {"quantity": "the threshold at 0 K of dissociative ionisation, in eV", "methods_and_checks": ["A threshold is the least energy that an electron has to bring for the parts at rest, with no barrier or resonance calculated, and a negative one means that the step gives out energy. Single points in PySCF, in a triple-zeta basis with diffuse functions (quadruple zeta for CCSD(T)), on ωB97X-D3(BJ) structures, with a shared spin–orbit shift and, unless the value is vertical, zero-point energy. A member may never have been made. Each ion has the lowest form that any start reached. Other isomers weren't searched for, and may lie lower. The check that follows covers only the members that are marked as within it. On 16 measured thresholds of dissociative ionisation (of halomethanes, three hydrides and three carbonyls), ωB97M-V is off by a mean of 0.25 eV (2.1%), which passes the limit of 3% that was set beforehand, as do its trends."], "members": [{"member": "e⁻ + BH → B⁺ + H + 2 e⁻", "ωB97M-V": 11.79, "PBE0-D3(BJ)": 11.99, "r²SCAN-D4": 12.05, "B2GP-PLYP-D3(BJ)": 11.86, "CCSD(T)": 11.73}, {"member": "e⁻ + BH2 → BH⁺ + H + 2 e⁻", "ωB97M-V": 13.2, "PBE0-D3(BJ)": 13.25, "r²SCAN-D4": 13.28, "B2GP-PLYP-D3(BJ)": 13.12, "CCSD(T)": 13.18}, {"member": "e⁻ + BH3 → BH2⁺ + H + 2 e⁻", "ωB97M-V": 12.68, "PBE0-D3(BJ)": 12.74, "r²SCAN-D4": 12.83, "B2GP-PLYP-D3(BJ)": 12.61, "CCSD(T)": 12.69}], "agreement": {"margin": 0.05, "all methods": {"on_each_member's_sign": {"agree": 3, "disagree": 0}, "on_each_pair's_order": {"agree": 3, "disagree": 0}}, "PBE0-D3(BJ) against ωB97M-V": {"on_each_member's_sign": {"agree": 3, "disagree": 0}, "on_each_pair's_order": {"agree": 3, "disagree": 0}, "mean_difference": 0.103, "mean_absolute_difference_as_percent_of_the_mean_size": 0.8, "mean_absolute_difference_in_changes_between_members_as_percent_of_their_mean_size": 10.6}, "r²SCAN-D4 against ωB97M-V": {"on_each_member's_sign": {"agree": 3, "disagree": 0}, "on_each_pair's_order": {"agree": 3, "disagree": 0}, "mean_difference": 0.163, "mean_absolute_difference_as_percent_of_the_mean_size": 1.3, "mean_absolute_difference_in_changes_between_members_as_percent_of_their_mean_size": 12.8}, "B2GP-PLYP-D3(BJ) against ωB97M-V": {"on_each_member's_sign": {"agree": 3, "disagree": 0}, "on_each_pair's_order": {"agree": 3, "disagree": 0}, "mean_difference": -0.0267, "mean_absolute_difference_as_percent_of_the_mean_size": 0.6, "mean_absolute_difference_in_changes_between_members_as_percent_of_their_mean_size": 10.6}, "CCSD(T) against ωB97M-V": {"on_each_member's_sign": {"agree": 3, "disagree": 0}, "on_each_pair's_order": {"agree": 3, "disagree": 0}, "mean_difference": -0.0233, "mean_absolute_difference_as_percent_of_the_mean_size": 0.2, "mean_absolute_difference_in_changes_between_members_as_percent_of_their_mean_size": 5.0}}}, {"quantity": "the threshold at 0 K of dissociative attachment, with the electron on what remains, in eV", "methods_and_checks": ["A threshold is the least energy that an electron has to bring for the parts at rest, with no barrier or resonance calculated, and a negative one means that the step gives out energy. Single points in PySCF, in a triple-zeta basis with diffuse functions (quadruple zeta for CCSD(T)), on ωB97X-D3(BJ) structures, with a shared spin–orbit shift and, unless the value is vertical, zero-point energy. A member may never have been made. Each ion has the lowest form that any start reached. Other isomers weren't searched for, and may lie lower. Thresholds of attachment aren't checked against measurements."], "members": [{"member": "e⁻ + BH → B⁻ + H", "ωB97M-V": 3.22, "PBE0-D3(BJ)": 2.88, "r²SCAN-D4": 2.72, "B2GP-PLYP-D3(BJ)": 3.18, "CCSD(T)": 3.24}, {"member": "e⁻ + BH2 → BH⁻ + H", "ωB97M-V": 3.32, "PBE0-D3(BJ)": 3.34, "r²SCAN-D4": 3.4, "B2GP-PLYP-D3(BJ)": 3.46, "CCSD(T)": 3.29}, {"member": "e⁻ + BH3 → BH2⁻ + H", "note": "The singlet of BH2⁻ lies too close to its triplet to be sure of its spin.", "ωB97M-V": 4.25, "PBE0-D3(BJ)": 3.91, "r²SCAN-D4": 3.8, "B2GP-PLYP-D3(BJ)": 4.26, "CCSD(T)": 4.22}], "agreement": {"margin": 0.05, "all methods": {"on_each_member's_sign": {"agree": 3, "disagree": 0}, "on_each_pair's_order": {"agree": 2, "disagree": 0, "too_close_to_tell": 1}}, "PBE0-D3(BJ) against ωB97M-V": {"on_each_member's_sign": {"agree": 3, "disagree": 0}, "on_each_pair's_order": {"agree": 3, "disagree": 0}, "mean_difference": -0.22, "mean_absolute_difference_as_percent_of_the_mean_size": 6.5, "mean_absolute_difference_in_changes_between_members_as_percent_of_their_mean_size": 35.0}, "r²SCAN-D4 against ωB97M-V": {"on_each_member's_sign": {"agree": 3, "disagree": 0}, "on_each_pair's_order": {"agree": 3, "disagree": 0}, "mean_difference": -0.29, "mean_absolute_difference_as_percent_of_the_mean_size": 9.5, "mean_absolute_difference_in_changes_between_members_as_percent_of_their_mean_size": 56.3}, "B2GP-PLYP-D3(BJ) against ωB97M-V": {"on_each_member's_sign": {"agree": 3, "disagree": 0}, "on_each_pair's_order": {"agree": 3, "disagree": 0}, "mean_difference": 0.0367, "mean_absolute_difference_as_percent_of_the_mean_size": 1.8, "mean_absolute_difference_in_changes_between_members_as_percent_of_their_mean_size": 17.5}, "CCSD(T) against ωB97M-V": {"on_each_member's_sign": {"agree": 3, "disagree": 0}, "on_each_pair's_order": {"agree": 2, "disagree": 0, "too_close_to_tell": 1}, "mean_difference": -0.0133, "mean_absolute_difference_as_percent_of_the_mean_size": 0.7, "mean_absolute_difference_in_changes_between_members_as_percent_of_their_mean_size": 4.9}}}]}